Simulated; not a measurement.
{"formula": "Hf3Si2", "space_group": "P4/mbm", "property": "relaxed structure and ground state", "method": {"name": "OFR2", "program": "VASP 6.6.1", "in_general": "The crystal is relaxed with density functional theory in VASP, a plane-wave PAW code, using OFR2, a meta-GGA functional that takes the density's Laplacian in place of the orbitals' kinetic energy, with spin. DFT starts from a learned potential's guess (PET-MAD or PET-OMat) where that lies near the starting structure, and from the starting structure too where the guess goes far. A few collinear magnetic orders are tried wherever a moment survives, and the relaxation keeps the starting symmetry unless such an order lowers it. All this is at 0 K, for perfectly ordered crystals, without zero-point energy, spin–orbit coupling, a Hubbard U or long-range dispersion forces. VASP gives the energies, forces and stresses, and our own optimiser moves the atoms and the cell, with the stress corrected for the finite cutoff. In our tests 14 of 17 magnets with up to four atoms gave a result, for 4 to 38 core-hours each, and most larger ones hadn't after three hours on 16 CPUs. Its stress missed its energy's slope by enough to move the volumes of elemental H, Mn and Fe by 4 to 5%, and its forces on Zr were noisy by up to 0.08 eV/Å. Two elements that it doesn't take here converged in it to energies that seem too low by over 0.1 eV per atom, and a compound could do the same.", "caveats": ["In our tests this functional took one or more elements, which it isn't run on, to energies that seem too low by over 0.1 eV per atom. A compound could do the same."]}, "values": {"volume_Å3_per_atom": 17.69, "density_g_per_cm3": 11.11, "formation_energy_eV_per_atom": -0.787, "band_gap_eV": 0.0, "magnetic_order": "none"}, "structure": {"cell": {"a": 6.979, "c": 3.632}, "sites": [["Hf", "2a", 0, 0, 0], ["Hf", "4h", 0.1735, 0.6735, 0.5], ["Si", "4g", 0.3762, 0.8762, 0]], "relaxed_in": "OFR2", "starting_structure": "a calculated one from the Materials Project", "before_relaxation": {"space_group": "P4/mbm", "cell": {"a": 6.99, "c": 3.663}, "sites": [["Hf", "2a", 0, 0, 0], ["Hf", "4h", 0.1732, 0.6732, 0.5], ["Si", "4g", 0.3764, 0.8764, 0]]}}, "notes_on_the_results": {"notes": ["Relaxed Hf₃Si₂: space group P4/mbm, 10 atoms in the primitive cell, 17.69 Å³ per atom, 11.11 g/cm³", "Neighbours: Hf1 has 4 Si at 2.76 Å and 10 Hf (8 at 3.16 and 2 at 3.63 Å). Hf2 has 6 Si (2 at 2.70 and 4 at 2.78 Å) and 11 Hf at 3.16 to 3.65 Å. Si has 1 Si at 2.44 Å and 8 Hf (2 at 2.70, 2 at 2.76 and 4 at 2.78 Å).", "Formation energy: −0.787 eV per atom, from hcp Hf (space group P6_3/mmc) and Si (space group Fd-3m).", "Magnetism: no moments. No lower state came from starting with parallel spins.", "Band gap (OFR2): none, so it is a metal. The density of states at the Fermi level, averaged over about 0.1 eV, is 0.69 per eV per atom."]}, "run_times": {"this_calculation": ["VASP, OFR2 single point, 4 runs (10 atoms): from 1.9 min (160 k-points, light settings) to 22 min (24 k-points, spin-polarised, light settings) on 4 vCPUs (AMD EPYC), summing to 31 min.", "The learned potential PET-OMat, finite-difference Hessian to precondition DFT's relaxation (10 atoms): 16 s on 4 vCPUs (Intel Xeon).", "VASP, OFR2 relaxation (10 atoms, 108 k-points, 5 steps): 3.3 min on 16 vCPUs (AMD EPYC).", "VASP, OFR2 single point with band energies (10 atoms, 252 k-points, bands at 88 k-points): 95 s on 16 vCPUs (AMD EPYC).", "Together these used 3.4 vCPU-hours."]}}